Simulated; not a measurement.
{"formula": "Sc5Ga4", "space_group": "C2/m", "property": "plasma frequency and Fermi velocity", "method": {"name": "r²SCAN", "program": "The DFT code and BoltzTraP2 26.3.1", "known_error": "In our tests on 28 metals, its plasma frequencies missed the measured ones by 13% in the median and were mostly too high, most of all in the magnets Fe and FeSn, at 1.7 and 2.6 times the measured."}, "notes": ["BoltzTraP2 interpolated the bands from 853 irreducible k-points. The sums over the Fermi surface are at 300 K, without spin–orbit coupling. The plasma frequency is Drude's, unscreened. All electrons are taken to have one mean free path λ, which isn't calculated. Correlations that make electrons heavier are left out."], "structure": {"cell": {"a": 10.144, "b": 4.185, "c": 9.372, "beta": 112.96}, "sites": [["Sc", "2a", 0, 0, 0], ["Sc", "4i", 0.0954, 0, 0.3883], ["Sc", "4i", 0.244, 0, 0.8249], ["Ga", "4i", 0.3741, 0, 0.3891], ["Ga", "4i", 0.4477, 0, 0.1607]], "relaxed_in": "r²SCAN", "starting_structure": "a calculated one from the Alexandria database"}, "values": {"plasma_frequency_eV": 2.32, "rms_fermi_velocity_1e5_m_per_s": 2.71, "resistivity_times_mean_free_path_1e-16_ohm_m2": 26.2, "lowest_plasma_frequency_eV": 1.98, "highest_plasma_frequency_eV": 2.66, "resistivity_times_mean_free_path_along_best_axis_1e-16_ohm_m2": 19.6, "resistivity_times_mean_free_path_along_worst_axis_1e-16_ohm_m2": 34.7}, "ground_state": {"method": "r²SCAN", "program": "dft", "energy_above_hull_meV_per_atom": 39, "magnetic_order": "none"}, "notes_on_the_results": {"notes": ["The plasma frequency is 2.66 eV at 7° from a, 2.28 along b and 1.98 at 7° from the normal to the ab plane, with a root mean square of 2.32. On their own k-mesh, these sums have 0.57 states per eV and atom at the Fermi level.", "The resistivity times λ is 19.6 × 10⁻¹⁶ Ω m² at 4° from a, 28.9 along b and 34.7 at 4° from the normal to the ab plane, with a harmonic mean of 26.2.", "The remaining notes are on the crystal's structure and ground state.", "Another structure of this formula, one from OQMD in space group P2_1/c, lies 24 meV per atom below the crystal."]}, "run_times": {"this_property": ["r²SCAN single point with band energies, 5 runs (9 atoms, 240 k-points): from 8 s (bands at 134 k-points) to 19 s (bands at 853 k-points) on 16 vCPUs (AMD EPYC), summing to 67 s.", "BoltzTraP2, band interpolation and Boltzmann transport, 3 runs (9 atoms, 8 bands): from 4 s (134 irreducible k-points) to 5 s (853 irreducible k-points) on 4 vCPUs (Intel Xeon), summing to 13 s.", "Together these used 19 vCPU-minutes."]}}